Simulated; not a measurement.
{"formula": "Mo2ZnC", "space_group": "R3m", "property": "relaxed structure and formation energy", "method": {"name": "r²SCAN", "program": "dft", "known_error": "On alloys and other crystals with few anions or none in our tests, it missed measured formation enthalpies by 0.05 eV per atom and volumes by 1.5% on average. Its competing phases and elements may have used any of our builds. Put on one zero, their energies agreed within 0.13 meV per atom in nine of ten, but about one magnetic run in fifty ended in another state."}, "notes": ["A learned potential took the relaxation's first steps, and DFT finished it. No distortion of lower symmetry was looked for, except any that an order of spins or orbitals brings, so the crystal may be unstable against one.", "The hull is built from a list of measured and predicted phases of these elements, in the same method. Most of those were relaxed by a learned potential and then loosely by DFT, which in a few left the potential's cell as it was.", "In our tests the cohesive energies of 22 transition metals missed by 0.4 eV per atom on average, and a compound carries its elements' errors in proportion.", "The states at the Fermi level are averaged over about 0.1 eV.", "A label such as Mo1 counts that element's sites, in the structure's order.", "The formation energy is relative to bcc Mo, hcp Zn and graphite.", "Our list of phases has no other structure of this formula, so none was compared."], "structure": {"cell": {"a": 2.998, "c": 20.195}, "sites": [["Mo", "3a", 0, 0, 0], ["Mo", "3a", 0, 0, 0.2151], ["Zn", "3a", 0, 0, 0.4408], ["C", "3a", 0, 0, 0.6073]], "relaxed_in": "r²SCAN", "before_relaxation": {"source": "a calculated one from the Alexandria database", "space_group": "R3m", "cell": {"a": 3.013, "c": 20.401}, "sites": [["Mo", "3a", 0, 0, 0], ["Mo", "3a", 0, 0, 0.2153], ["Zn", "3a", 0, 0, 0.441], ["C", "3a", 0, 0, 0.6074]]}}, "values": {"formation_energy_eV_per_atom": -0.022, "energy_above_hull_meV_per_atom": 97, "cohesive_energy_eV_per_atom": 5.11, "band_gap_eV": 0.0, "states_at_fermi_level_per_eV_per_atom": 0.6, "unenhanced_sommerfeld_coefficient_mJ_per_K2_per_mol_of_atoms": 1.41, "density_g_per_cm3": 8.54, "volume_Å3_per_atom": 13.1, "magnetic_order": "none", "dimensions_of_bonding": 3, "is_polar": true, "nearest_neighbours_Å": {"Mo–C": 2.1, "Mo–Zn": 2.78}, "neighbours": {"Mo1": "3 C at 2.11 Å, 3 Zn at 2.78 Å and 9 Mo (3 at 2.95 and 6 at 3.00 Å)", "Mo2": "3 C at 2.10 Å, 3 Zn at 2.78 Å and 9 Mo (3 at 2.95 and 6 at 3.00 Å)", "Zn": "6 Mo at 2.78 Å and 6 Zn at 3.00 Å", "C": "6 Mo (3 at 2.10 and 3 at 2.11 Å) [CMo₆ octahedron]"}, "lowest_mixture_of_other_formulas": [{"formula": "Mo2C", "space_group": "Pbcn", "share_of_atoms": 0.5, "formation_energy_eV_per_atom": -0.132, "structure_is_from": "the Materials Project"}, {"formula": "MoZn3", "space_group": "Pm-3m", "share_of_atoms": 0.333, "formation_energy_eV_per_atom": -0.078, "structure_is_from": "OQMD"}, {"formula": "MoC", "space_group": "P-6m2", "share_of_atoms": 0.167, "formation_energy_eV_per_atom": -0.159, "structure_is_from": "the Materials Project"}], "energy_above_that_mixture_meV_per_atom": 97}, "notes_on_the_results": {"notes": ["Through its 3 C, each Mo shares edges with 3 Mo, and corners with 9 Mo (Mo–C–Mo 91 to 180°). That count leaves out Zn.", "No lower state came from starting with parallel or opposed spins."]}, "run_times": {"relaxation_and_ground_state": ["The learned potential PET-MAD, first guess at the structure, which DFT may not use (4 atoms): 10 s on 4 vCPUs (Intel Xeon).", "r²SCAN single point, 9 runs: from 7 s (4 atoms, 784 k-points, light settings) to 16 s (8 atoms, 361 k-points, spin-polarised, light settings) on 4 vCPUs (Intel Xeon), summing to 1.8 min.", "r²SCAN single point, 2 runs (8 atoms, 392 k-points, spin-polarised, light settings): 7 to 10 s each on 16 vCPUs (Intel Xeon).", "r²SCAN relaxation (4 atoms, 784 k-points, 6 steps): 14 s on 4 vCPUs (Intel Xeon).", "r²SCAN relaxation (4 atoms, 5,324 k-points, 5 steps): 15 s on 16 vCPUs (Intel Xeon).", "r²SCAN single point with band energies (4 atoms, 1,024 k-points, bands at 438 k-points): 26 s on 4 vCPUs (Intel Xeon).", "Together these used 19 vCPU-minutes."]}}